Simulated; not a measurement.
{"formula": "V5MnFe6", "space_group": "Cmmm", "property": "electric field gradients and quadrupole couplings", "method": {"name": "r²SCAN", "program": "dft", "known_error": "In our tests on 74 crystals, none a known magnet or with a U, 83 quadrupole couplings lay typically 10% from the measured ones, but small ones can be far off, and in four salts with nearly degenerate d orbitals Fe's Mössbauer splittings were mostly 1.6 to 3 times too large."}, "notes": ["The gradients are for atoms at rest. Vzz is the tensor's principal value of largest size. A coupling is the size of eQVzz/h, for the isotope's tabulated quadrupole moment Q (Stone, IAEA, INDC(NDS)-0833, 2021). A site's number counts its element's sites in the structure's order.", "The gradients are those of the magnetic state, whose order, uneven filling of the orbitals or slight distortion can give a site a gradient or an asymmetry that the structure's symmetry forbids. Where it makes a site's atoms differ, the largest is given. An NQR line leaves out the hyperfine field of that order, which would split it.", "The remaining notes are on the crystal's structure and ground state.", "r²SCAN puts the magnetic metals Cr, Fe and Co too low in energy beside many of their compounds, so one that has been made can seem unstable, most of all where that element is among its competing phases.", "r²SCAN can give a metal moments that are too large, or that the real one lacks, and can choose the wrong order.", "r²SCAN's large moments on V made several metals' volumes over 5% too large in our tests."], "caution": "Some of these results are doubtful; see the notes after them.", "values": {"sites": {"V1": {"Vzz_1e21_V_per_m2": 1.07, "asymmetry": 0.48, "Vzz_axis": "along b", "isotope": "51V", "quadrupole_coupling_size_MHz": 1.34, "highest_NQR_line_MHz": 0.281}, "V2": {"Vzz_1e21_V_per_m2": -0.54, "asymmetry": 0.35, "Vzz_axis": "along b", "isotope": "51V", "quadrupole_coupling_size_MHz": 0.677, "highest_NQR_line_MHz": 0.143}, "V3": {"Vzz_1e21_V_per_m2": -0.25, "asymmetry": 0.46, "Vzz_axis": "along a", "isotope": "51V", "quadrupole_coupling_size_MHz": 0.313, "highest_NQR_line_MHz": 0.066}, "Mn": {"Vzz_1e21_V_per_m2": 0.2, "asymmetry": 0.66, "isotope": "55Mn", "quadrupole_coupling_size_MHz": 1.6, "highest_NQR_line_MHz": 0.446}, "Fe1": {"Vzz_1e21_V_per_m2": 2.9, "asymmetry": 0.36}, "Fe2": {"Vzz_1e21_V_per_m2": -1.57, "asymmetry": 0.18}}}, "structure": {"cell": {"a": 4.142, "b": 12.401, "c": 5.86}, "sites": [["V", "2a", 0, 0, 0], ["V", "4i", 0, 0.3328, 0], ["V", "4j", 0, 0.3378, 0.5], ["Mn", "2d", 0, 0, 0.5], ["Fe", "4l", 0, 0.5, 0.243], ["Fe", "8n", 0, 0.1693, 0.2476]], "relaxed_in": "r²SCAN", "starting_structure": "a calculated one from the Alexandria database"}, "ground_state": {"method": "r²SCAN", "program": "dft", "energy_above_hull_meV_per_atom": 69, "magnetic_order": "ferrimagnetic"}, "notes_on_the_results": {"notes": ["At V3, a coarser mesh of k-points changes the gradient by 6%.", "By Löwdin's projections, V1's d orbitals hold 3.94 electrons, and dxy + dx²−y² − (dxz + dyz)/2 − dz² is +0.02, with z along the axis of Vzz; V2's d orbitals hold 3.97 electrons, and dxy + dx²−y² − (dxz + dyz)/2 − dz² is −0.01, with z along the axis of Vzz; V3's d orbitals hold 3.93 electrons, and dxy + dx²−y² − (dxz + dyz)/2 − dz² is 0.00, with z along the axis of Vzz. These counts move charge from anions to cations, so they compare only between sites with like neighbours, and to about 0.03 electron. A positive imbalance makes Vzz more positive, but uneven p orbitals, which aren't counted, often outweigh it.", "At Mn, Fe1 and Fe2, a coarser mesh of k-points may change the gradient by up to a quarter, or by 0.04 × 10²¹ V/m² where it is small."]}, "run_times": {"this_property": ["r²SCAN single point with electric field gradients, 2 runs (12 atoms, spin-polarised): 39 s (576 k-points) and 75 s (1,200 k-points) on 16 vCPUs (AMD EPYC).", "r²SCAN single point (12 atoms, 576 k-points, spin-polarised): 49 s on 16 vCPUs (AMD EPYC).", "Together these used 43 vCPU-minutes."]}}